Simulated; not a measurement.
{"step": "AlH* → Al* + H*", "face": "Ni(111)", "about": "Part of a network of reactions for the thermal atomic layer deposition of Ni on itself. The slab was cut from the crystal at rev-vdW-DF2's lattice (a = 3.497 Å), and is 6.1 Å thick, with its lowest 50% of atoms held. It's a magnet in rev-vdW-DF2, with up to 0.7 μB on an atom, and the learned potentials that proposed its structures take no spin. In rev-vdW-DF2's tests of this slab with Cl, CO and an adatom, a finer k-mesh than the energies' moved an energy of adsorption by up to 0.01 eV (0.8%), a wider cell (where the site was the same) by 0.007 eV (0.4%), and more held layers by 0.01 eV (0.6%), where the percentages are of those energies' mean size. r²SCAN+rVV10 makes the clean slab a stronger magnet than rev-vdW-DF2 does (0.81 μB an atom against 0.65), and can stand apart on it: counted from CH₄ and H₂, it puts a C atom 0.48 eV higher, against at most 0.13 on the pure metals without spin.", "method": "Plane-wave PAW DFT in our DFT code. rev-vdW-DF2 made the structures and vibrations, from starts that learned potentials proposed, and r²SCAN+rVV10, optB88-vdW and RPBE are single points on those structures. optB88-vdW is close kin to rev-vdW-DF2, so their agreement shows little, and RPBE has no dispersion, so it binds large fragments too weakly. A star marks what is adsorbed. Each fragment is alone in its cell on a clean face, where a film that grows is crowded and rough. Energies are electronic, with no zero-point energy unless they say so. The slab is Ni64, with its lowest 32 atoms held, in a cell of 0.85 nm² by 22.5 Å, with a dipole correction. Its k-mesh is 2×2 shifted for structures and 3×3 shifted for energies, which are extrapolated from a Gaussian smearing of 0.2 eV. Each energy had a search for lower electronic states. rev-vdW-DF2's also tested for a magnet, and the other methods have spin only where it found one. Wavenumbers are with the slab held still, so by the reduced mass the stretch of a bond to one of its atoms is too low, by up to about half where that atom is much the lighter. Reactants and products are each at their lowest found, and apart, from runs that aren't among those timed here. Atoms count as bonded within 1.22 times the sum of their covalent radii plus 0.1 Å, and hollows of different stacking aren't told apart.", "search": "The learned potential PET-MAD began 18 scans and 40 guesses with the bonds half made, and refined the lowest, which it also tried at 24 other places. Another learned potential climbed from 32 copies of the lowest tops. DFT tried 2 of the lowest paths, and a lower one may exist. Moves between sites and conformers are taken to be faster than the step. One calculator jumped between all these structures, which is the likely cause of any warning on its trajectory's energy.", "known_errors": ["Against 15 barriers of small molecules on Ru, Rh, Ir and NiAl, derived from measurements (three are those of functionals that match molecular beams, one of them RPBE), the mean absolute error was 0.41 eV (46% of the mean size) in rev-vdW-DF2, 0.50 (55%) in r²SCAN+rVV10, 0.35 (39%) in optB88-vdW and 0.16 (18%) in RPBE. On average rev-vdW-DF2 put the 7 from the gas 0.56 eV (77%) too low, the 5 splittings on the surface 0.29 eV (31%) too low and the 3 recombinations 0.28 eV (22%) too high. In rev-vdW-DF2, 29 differences between them of over 0.2 eV (0.87 on average) were 58% off, and 86% had the right sign. So rev-vdW-DF2 missed our pass mark (0.2 eV and 25%, with differences under 50% off and 85% right in sign). RPBE met it. Trends between faces are barely tested. No measured case had a halogen, a precursor or a large ligand, or was on Mo or a silicide.", "In all 26 whole reactions that were checked against tabulated enthalpies (of metal halides, carbonyls and RuO₄), all four methods put the way from the gaseous precursor to the film too far uphill, by a mean 1.6 to 1.9 eV a molecule (47% to 57% of the mean size). Their spread doesn't show this error, and how it's shared among the steps is unknown.", "A random 162 steps were searched again on PET-MAD alone, about three times as hard and from another seed. In rev-vdW-DF2 its top was over 0.1 eV lower (about 14% of a typical barrier) in 24, and that much higher in 11. Only 10 of the lower ones were converged saddles that lead to the products, and those were at most 0.5 eV lower.", "As a test of the program alone, VASP made r²SCAN+rVV10 single points on the same structures for 1099 steps of smaller fragments without spin. Its barriers differed from our DFT code's by a mean 0.004 eV (0.6% of their mean size), and by at most 0.03."], "outcome": "The top is a saddle that was converged on DFT's forces, with a negative curvature along its mode. DFT relaxations from its two sides gave the structures before and after it. Those could stop at 0.05 eV/Å, so either may be a shelf and no true minimum. The saddle's mode hardly changes the reacting Al–H distance, so it's mainly another motion, such as a turn, a slide or an approach to the slab.", "top_above_the_reactants_eV": {"rev-vdW-DF2": 0.73, "r²SCAN+rVV10": 0.71, "optB88-vdW": 0.74, "RPBE": 0.82, "range": "0.11 eV, 15% of their mean size (0.03 eV without RPBE)"}, "reaction_energy_eV": {"rev-vdW-DF2": -0.13, "r²SCAN+rVV10": -0.08, "optB88-vdW": -0.07, "RPBE": 0.05, "range": "0.18 eV, of values near zero (0.06 eV without RPBE)", "signs": "differ, but only by RPBE's"}, "rates": {"about": "By transition-state theory, at kT/h over the highest in free energy of the top and the two sides, with no tunnelling, diffusion or count of equivalent paths. Where two fragments meet, a constant is per site, and is to be multiplied by both coverages. The adsorbate's atoms vibrate harmonically on a rigid slab, with imaginary modes and those under 50 cm⁻¹ raised to that, which understates the entropy of what is loosely bound.", "°C": [200, 300, 400], "forward": {"rev-vdW-DF2_zero_point_change_to_the_top_eV": -0.04, "rev-vdW-DF2_prefactor_over_the_top_at_300_°C_per_s": "5.4e+12", "log10_rate_constant_per_s": {"rev-vdW-DF2": [5.4, 6.7, 7.6], "r²SCAN+rVV10": [5.5, 6.8, 7.7], "optB88-vdW": [5.2, 6.5, 7.5], "RPBE": [4.4, 5.9, 6.9], "range": [1.1, 0.9, 0.8], "range_without_RPBE": [0.3, 0.3, 0.2]}}, "backward": {"rev-vdW-DF2_zero_point_change_to_the_top_eV": -0.05, "rev-vdW-DF2_prefactor_over_the_top_at_300_°C_per_s": "1.1e+13", "log10_rate_constant_per_s": {"rev-vdW-DF2": [4.4, 5.9, 7.1], "r²SCAN+rVV10": [5.0, 6.5, 7.5], "optB88-vdW": [4.8, 6.3, 7.4], "RPBE": [5.3, 6.7, 7.7], "range": [0.9, 0.8, 0.6], "range_without_RPBE": [0.6, 0.6, 0.4]}}}, "in_rev-vdW-DF2": {"apart": {"AlH*": "Al to 3 Ni", "Al*": "Al to 3 Ni", "H*": "H to 3 Ni"}, "along_the_path": {"before": {"eV_against_the_top_on_the_structures_mesh": -0.73, "parting_Al1–H2_Å": 1.59, "bonded": "Al to 3 Ni"}, "top": {"eV_against_the_top_on_the_structures_mesh": 0.0, "parting_Al1–H2_Å": 1.64, "bonded": "Al to 3 Ni"}, "after": {"eV_against_the_top_on_the_structures_mesh": -0.85, "parting_Al1–H2_Å": 3.18, "bonded": "Al to 3 Ni; H to 3 Ni"}}, "at_the_top": {"bonds_to_the_slab_Å": {"Al1–Ni(s)": [2.3, 2.3, 2.39]}, "own_bonds_Å": {"Al1–H2": 1.64}, "bader_charge_e": 0.92, "bader_charges_e": {"Al1": 1.53, "H2": -0.6}, "work_function_eV": {"clean": 5.33, "with_it": 4.87}, "d_band_centre_of_the_bonded_atoms_when_clean_eV": -1.46, "moment_of_the_cell_μB": {"clean": 41.45, "with_it": 40.55}, "largest_move_of_a_slab_atom_Å": 0.09, "wavenumbers_cm-1": "668i 149 153 304 370 1642", "structure_Å": "Al1 0.00 0.00 1.80; H2 -0.01 1.55 2.34; Ni(s) 0.00 1.65 0.07; Ni(s) 1.29 -0.57 -0.01; Ni(s) -1.29 -0.57 -0.01"}}, "run_times": ["a search for a fragment's poses with the learned potential PET-MAD (66 atoms): 153 s on 16 vCPUs (Intel Xeon).", "a search for a step's saddles with the learned potential PET-MAD (66 atoms): 1,874 s on 16 vCPUs (Intel Xeon).", "rev-vdW-DF2 search for a saddle and its ends in our DFT code, with the learned potential PET-MAD choosing the steps (66 atoms): 3,162 s on 16 vCPUs (Intel Xeon).", "rev-vdW-DF2 relaxation of a slab in our DFT code (64 atoms): 78 s on 16 vCPUs (AMD EPYC).", "rev-vdW-DF2 single point on a slab in our DFT code, with a search for lower electronic states, 3 runs (64 to 66 atoms): 145 to 239 s each on 16 vCPUs (AMD EPYC, Intel Xeon).", "r²SCAN+rVV10 single point on a slab in our DFT code, with a search for lower electronic states, 2 runs (64 to 66 atoms): 550 to 1,053 s each on 16 vCPUs (Intel Xeon).", "optB88-vdW single point on a slab in our DFT code, with a search for lower electronic states, 2 runs (64 to 66 atoms): 158 to 280 s each on 16 vCPUs (AMD EPYC, Intel Xeon).", "RPBE single point on a slab in our DFT code, with a search for lower electronic states, 2 runs (64 to 66 atoms): 162 to 316 s each on 16 vCPUs (AMD EPYC, Intel Xeon).", "searches for saddles and their ends with a learned potential, and not DFT (66 atoms): 17 s on one shared H100.", "rev-vdW-DF2 force constants of an adsorbate by finite differences in our DFT code (66 atoms): 421 s on 16 vCPUs (Intel Xeon)."]}